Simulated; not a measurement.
{"formula": "NaCaTaO4", "space_group": "Cmcm", "property": "relaxed structure and formation energy", "method": {"name": "r²SCAN", "program": "dft", "known_error": "On oxides and halides in our tests, it missed measured formation enthalpies by 0.07 eV per atom and volumes by 1% on average. Its competing phases and elements may have used any of our builds. Put on one zero, their energies agreed within 0.13 meV per atom in nine of ten, but about one magnetic run in fifty ended in another state."}, "notes": ["A learned potential took the relaxation's first steps, and DFT finished it. No distortion of lower symmetry was looked for, except any that an order of spins or orbitals brings, so the crystal may be unstable against one.", "The values with spin–orbit coupling rest on a further run, with no atom moved. All the others leave it out.", "The hull is built from a list of measured and predicted phases of these elements, in the same method. Most of those were relaxed by a learned potential and then loosely by DFT, which in a few left the potential's cell as it was.", "In our tests the cohesive energies of 22 transition metals missed by 0.4 eV per atom on average, and a compound carries its elements' errors in proportion.", "A label such as O1 counts that element's sites, in the structure's order.", "The formation energy is relative to bcc Na, fcc Ca, bcc Ta and O₂ molecules.", "Our list of phases has no other structure of this formula, so none was compared.", "In a wide-gap oxide of Ti, V, Nb, Ta, Mo or W, the gap in r²SCAN is typically 0 to 15% below the measured edge of absorption, by our tests."], "structure": {"cell": {"a": 6.158, "b": 9.583, "c": 7.151}, "sites": [["Na", "4c", 0, 0.3215, 0.25], ["Ca", "4a", 0, 0, 0], ["Ta", "4c", 0, 0.6482, 0.25], ["O", "8f", 0, 0.2393, 0.5431], ["O", "8g", 0.2435, 0.5305, 0.25]], "relaxed_in": "r²SCAN", "before_relaxation": {"source": "a calculated one from the Open Quantum Materials Database", "space_group": "Cmcm", "cell": {"a": 6.082, "b": 9.493, "c": 7.148}, "sites": [["Na", "4c", 0, 0.3191, 0.25], ["Ca", "4a", 0, 0, 0], ["Ta", "4c", 0, 0.6467, 0.25], ["O", "8f", 0, 0.24, 0.5412], ["O", "8g", 0.2466, 0.5264, 0.25]]}}, "values": {"formation_energy_eV_per_atom": -2.953, "energy_above_hull_meV_per_atom": 75, "cohesive_energy_eV_per_atom": 6.16, "band_gap_eV": 4.65, "gap_is_direct": false, "least_direct_gap_eV": 4.73, "density_g_per_cm3": 4.85, "volume_Å3_per_atom": 15.07, "magnetic_order": "none", "formation_energy_with_spin_orbit_eV_per_atom": -2.952, "band_gap_with_spin_orbit_eV": 4.64, "least_direct_gap_with_spin_orbit_eV": 4.72, "dimensions_of_bonding": 3, "is_polar": false, "nearest_neighbours_Å": {"Ta–O": 1.83, "Na–O": 2.24, "Ca–O": 2.31}, "neighbours": {"Na": "4 O (2 at 2.24 and 2 at 2.50 Å) [NaO₄, with angles of 74, 106 and 139°; 2 more O at 3.20 Å]", "Ca": "6 O (2 at 2.31 and 4 at 2.40 Å) [CaO₆ octahedron, angles 82 to 98°]", "Ta": "4 O (2 at 1.83 and 2 at 1.88 Å) [TaO₄ tetrahedron]", "O1": "1 Ta at 1.83 Å, 1 Na at 2.24 Å and 1 Ca at 2.31 Å", "O2": "1 Ta at 1.88 Å, 2 Ca at 2.40 Å and 1 Na at 2.50 Å"}, "shortest_distances_of_other_pairs_Å": {"Na–Ta": 3.13, "Na–Ca": 3.56, "Ca–Ca": 3.58, "Ca–Ta": 3.82}, "lowest_mixture_of_other_formulas": [{"formula": "Ca4Ta2O9", "space_group": "P2_1/c", "share_of_atoms": 0.536, "formation_energy_eV_per_atom": -3.342, "structure_is_from": "the Materials Project"}, {"formula": "Na3TaO4", "space_group": "C2/m", "share_of_atoms": 0.286, "formation_energy_eV_per_atom": -2.521, "structure_is_by_analogy": true}, {"formula": "NaTaO3", "space_group": "Pnma", "share_of_atoms": 0.179, "formation_energy_eV_per_atom": -2.898, "structure_is_from": "the Materials Project"}], "energy_above_that_mixture_meV_per_atom": 75}, "notes_on_the_results": {"notes": ["Through its 4 O, Na shares an edge with 1 Ta, and corners with 6 Ca and 2 Ta. Through its 6 O, Ca shares edges with 2 Ca, and corners with 6 Na and 6 Ta. Through its 4 O, Ta shares an edge with 1 Na, and corners with 2 Na and 6 Ca.", "No moments survive from a start with parallel spins.", "The band gap is indirect, from the zone-boundary point k = (0, 1, 0) to Γ. The least direct gap lies at Γ. Here k is in the reciprocal axes of the conventional cell."]}, "run_times": {"relaxation_and_ground_state": ["The learned potential PET-MAD, first guess at the structure, which DFT may not use (14 atoms): 11 s on 4 vCPUs (AMD EPYC).", "r²SCAN single point, 3 runs (14 atoms): from 9 s (36 k-points) to 21 s (192 k-points) on 4 vCPUs (Intel Xeon), summing to 50 s.", "r²SCAN relaxation (14 atoms, 48 k-points, 6 steps): 14 s on 4 vCPUs (Intel Xeon).", "r²SCAN single point with band energies, 2 runs (14 atoms, 48 k-points): 12 s (bands at 8 k-points) and 22 s (bands at 63 k-points) on 4 vCPUs (Intel Xeon).", "r²SCAN+SOC single point with band energies (14 atoms, 36 k-points, bands at 11 k-points): 7 s on 16 vCPUs (Intel Xeon).", "Together these used 9.1 vCPU-minutes."]}}